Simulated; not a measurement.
{"formula": "LaRhAl4Si2", "space_group": "P4/mmm", "property": "plasma frequency and Fermi velocity", "method": {"name": "r²SCAN", "program": "The DFT code and BoltzTraP2 26.3.1", "known_error": "In our tests on 28 metals, its plasma frequencies missed the measured ones by 13% in the median and were mostly too high, most of all in the magnets Fe and FeSn, at 1.7 and 2.6 times the measured."}, "notes": ["BoltzTraP2 interpolated the bands from 16346 irreducible k-points. The sums over the Fermi surface are at 300 K, without spin–orbit coupling. The plasma frequency is Drude's, unscreened. All electrons are taken to have one mean free path λ, which isn't calculated. Correlations that make electrons heavier are left out."], "structure": {"cell": {"a": 4.247, "c": 8.045}, "sites": [["La", "1a", 0, 0, 0], ["Rh", "1b", 0, 0, 0.5], ["Al", "4i", 0, 0.5, 0.3339], ["Si", "2h", 0.5, 0.5, 0.144]], "relaxed_in": "r²SCAN", "starting_structure": "a calculated one, made by putting other elements into a structure from the Materials Project or the Crystallography Open Database and relaxing it with the learned potential PET-OMat"}, "values": {"plasma_frequency_eV": 3.79, "rms_fermi_velocity_1e5_m_per_s": 5.65, "resistivity_times_mean_free_path_1e-16_ohm_m2": 21.1, "lowest_plasma_frequency_eV": 3.11, "highest_plasma_frequency_eV": 4.09, "resistivity_times_mean_free_path_along_best_axis_1e-16_ohm_m2": 18.5, "resistivity_times_mean_free_path_along_worst_axis_1e-16_ohm_m2": 29.4}, "ground_state": {"method": "r²SCAN", "program": "dft", "energy_above_hull_meV_per_atom": 0, "magnetic_order": "none"}, "notes_on_the_results": {"notes": ["The plasma frequency is 4.09 eV in the ab plane and 3.11 along c, with a root mean square of 3.79. On their own k-mesh, these sums have 0.31 states per eV and atom at the Fermi level.", "The resistivity times λ is 18.5 × 10⁻¹⁶ Ω m² in the ab plane and 29.4 along c, with a harmonic mean of 21.1."]}, "run_times": {"this_property": ["r²SCAN single point with band energies, 2 runs (8 atoms, 294 k-points): 10 s (bands at 60 k-points) and 11 s (bands at 147 k-points) on 4 vCPUs (AMD EPYC).", "r²SCAN single point with band energies, 19 runs (8 atoms, 294 k-points): from 7 s (bands at 320 k-points) to 26 s (bands at 2,335 k-points) on 16 vCPUs (AMD EPYC), summing to 5.5 min.", "BoltzTraP2, band interpolation and Boltzmann transport, 5 runs (8 atoms, 4 bands): from 6 s (60 irreducible k-points) to 43 s (2,184 irreducible k-points) on 4 vCPUs (AMD EPYC), summing to 78 s.", "BoltzTraP2, band interpolation and Boltzmann transport, 2 runs (8 atoms, 4 bands): 2.9 min (6,072 irreducible k-points) and 29 min (16,346 irreducible k-points) on 32 vCPUs.", "Together these used 18 vCPU-hours."]}}